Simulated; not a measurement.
{"formula": "La2CoO5", "space_group": "Pnma", "property": "Bader charges", "method": {"name": "r²SCAN+U (U = 2.3 eV on Co), with Bader's analysis of the density", "program": "our DFT code", "known_error": "In our tests on over 100 crystals, our DFT code's and VASP's mean charges of an element differed by 0.01 e in the median, and by about 0.3 e at most, in perchlorates, where our DFT code's match a calculation with all the electrons."}, "notes": ["Sites are numbered by element in the order of the structure's list, and are given only where an element's atoms differ by 0.05 e or more.", "A Bader charge is not an oxidation state: in a salt it's usually smaller, and in an alloy it also counts how the atoms share the space.", "Our own script averages the atoms' charges, and gives any maximum of the density on a bond between two like atoms of a non-metal or metalloid to those atoms.", "Electrons between the atoms, as in an electride, count as an atom's unless the density has a maximum there.", "The remaining notes are on the crystal's structure and ground state.", "r²SCAN+U can choose the wrong magnetic order, or give one to a crystal that really has none."], "caution": "The crystal's structure or ground state is in some doubt; see the notes after the results.", "values": {"mean_charges_e": {"La": 2.17, "Co": 1.67, "O": -1.2}, "charges_of_unlike_sites_e": {"O1": -1.22, "O2": -1.14, "O3": -1.12, "O4": -1.17, "O5": -1.36}, "mean_basin_volumes_Å3": {"La": 18.7, "Co": 8.7, "O": 14.6}}, "structure": {"cell": {"a": 10.848, "b": 4.001, "c": 11.092}, "sites": [["La", "4c", 0.0726, 0.25, 0.2135], ["La", "4c", 0.1376, 0.25, 0.5653], ["Co", "4c", 0.2121, 0.25, 0.8661], ["O", "4c", 0.0554, 0.25, 0.7972], ["O", "4c", 0.2118, 0.25, 0.0241], ["O", "4c", 0.2521, 0.25, 0.3676], ["O", "4c", 0.2975, 0.25, 0.7269], ["O", "4c", 0.4814, 0.25, 0.0949]], "relaxed_in": "r²SCAN+U (U = 2.3 eV on Co)", "starting_structure": "a guess, made by putting other elements into a known structure and scaling its cell"}, "ground_state": {"method": "r²SCAN+U", "program": "our DFT code", "energy_above_hull_meV_per_atom": 94, "magnetic_order": "antiferromagnetic", "kind_of_order_is_decided_in_this_method": false}, "notes_on_the_results": {"notes": ["The remaining notes are on the crystal's structure and ground state.", "The magnetic order is undecided, since the lowest states are too close to rank with confidence.", "The crystal comes out as a metal with its U, which suits insulators: a U favours moments, and an order of charges or orbitals that would open a gap can be missed."]}, "run_times": {"this_property": ["Our DFT code, r²SCAN+U single point with Bader charges (32 atoms, 192 k-points, spin-polarised): 3.4 min on 16 vCPUs (AMD EPYC)."]}}